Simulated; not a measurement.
{"formula": "AgPdF6", "space_group": "P-1", "property": "electric field gradients and quadrupole couplings", "method": {"name": "r²SCAN", "program": "dft", "known_error": "In our tests on 74 crystals, none a known magnet or with a U, 83 quadrupole couplings lay typically 10% from the measured ones, but small ones can be far off, and in four salts with nearly degenerate d orbitals Fe's Mössbauer splittings were mostly 1.6 to 3 times too large."}, "notes": ["The gradients are for atoms at rest. Vzz is the tensor's principal value of largest size. A site's number counts its element's sites in the structure's order.", "The gradients are those of the magnetic state, whose order, uneven filling of the orbitals or slight distortion can give a site a gradient or an asymmetry that the structure's symmetry forbids. Where it makes a site's atoms differ, the largest is given.", "The remaining notes are on the crystal's structure and ground state.", "r²SCAN can choose the wrong magnetic order, or give one to a crystal that really has none."], "caution": "The crystal's structure or ground state is in some doubt; see the notes after the results.", "structure": {"cell": {"a": 4.973, "b": 5.037, "c": 10.033, "alpha": 77.1, "beta": 77.61, "gamma": 60.98}, "sites": [["Ag", "1a", 0, 0, 0], ["Ag", "1h", 0.5, 0.5, 0.5], ["Pd", "2i", 0.2019, 0.2856, 0.2497], ["F", "2i", 0.0768, 0.6717, 0.8687], ["F", "2i", 0.138, 0.437, 0.6328], ["F", "2i", 0.1579, 0.951, 0.3626], ["F", "2i", 0.2607, 0.6265, 0.1361], ["F", "2i", 0.4654, 0.9791, 0.8658], ["F", "2i", 0.4898, 0.2318, 0.3672]], "relaxed_in": "r²SCAN", "starting_structure": "a calculated one from the Alexandria database"}, "values": {"sites": {"Ag1": {"Vzz_1e21_V_per_m2": -19.5, "asymmetry": 0.68, "Vzz_axis": "at 86° to its shortest bond (to F)"}, "Ag2": {"Vzz_1e21_V_per_m2": -21.0, "asymmetry": 0.16, "Vzz_axis": "at 84° to its shortest bond (to F)"}, "Pd": {"Vzz_1e21_V_per_m2": null}, "F1": {"Vzz_1e21_V_per_m2": 21.0, "asymmetry": 0.46}, "F2": {"Vzz_1e21_V_per_m2": 19.1, "asymmetry": 0.56}, "F3": {"Vzz_1e21_V_per_m2": 26.0, "asymmetry": 0.1}, "F4": {"Vzz_1e21_V_per_m2": 19.9, "asymmetry": 0.52}, "F5": {"Vzz_1e21_V_per_m2": 25.8, "asymmetry": 0.1}, "F6": {"Vzz_1e21_V_per_m2": 21.7, "asymmetry": 0.41}}}, "ground_state": {"method": "r²SCAN", "program": "dft", "energy_above_hull_meV_per_atom": 0, "magnetic_order": "ferromagnetic", "kind_of_order_is_decided_in_this_method": null}, "notes_on_the_results": {"notes": ["In 10²¹ V/m², Vzz comes out as +1.95 (asymmetry 0.03) at Pd. That isn't given as a value, since it's what is left of large parts that cancel, on which our codes have disagreed.", "By Löwdin's projections, Ag1's d orbitals hold 9.31 electrons, and dxy + dx²−y² − (dxz + dyz)/2 − dz² is −0.50, with z along the axis of Vzz; Ag2's d orbitals hold 9.31 electrons, and dxy + dx²−y² − (dxz + dyz)/2 − dz² is −0.55, with z along the axis of Vzz. These counts move charge from anions to cations, so they compare only between sites with like neighbours, and to about 0.03 electron. A positive imbalance makes Vzz more positive, but uneven p orbitals, which aren't counted, often outweigh it.", "The remaining notes are on the crystal's structure and ground state.", "The starting structure has space group R-3 with 8 atoms in the primitive cell.", "Without a U, the gap in r²SCAN of a compound with moments on an open d shell can be several times too narrow.", "The search for the ground state also went on from the structure and moments of another calculation of this crystal, which had ended lower than its usual starts, and whose times aren't counted here. That calculation began from the measured structure.", "An antiferromagnet with a longer period may be lower."]}, "run_times": {"this_property": ["r²SCAN single point with electric field gradients (16 atoms, 192 k-points, spin-polarised): 1.8 min on 4 vCPUs (Intel Xeon).", "r²SCAN single point (16 atoms, 192 k-points, spin-polarised): 3.8 min on 4 vCPUs (Intel Xeon).", "Together these used 22 vCPU-minutes."]}}